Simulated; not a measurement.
{"formula": "Mg2Pd3Cu2", "space_group": "C2/m", "property": "optical response and colour of a metal", "method": {"name": "r²SCAN", "program": "dft", "known_error": "In our tests on 21 metals, its reflectance near 633 nm missed the measured one by 4 percentage points in the median, but by 19 to 28 in copper, TiN and AuAl₂, and in an earlier test by 38 in VN."}, "notes": ["The spectrum is that of independent particles, without local fields or spin–orbit coupling. The free electrons' damping isn't calculated, but taken as 0.1 eV. The transitions between bands are smeared by 0.1 eV, and their lifetimes, which would smooth peaks and dips, are left out.", "A reflectance is a flat surface's at normal incidence, and the colour is that of its mirror reflection in daylight. They and ε are means over polarisations. The film is free-standing and has that mean ε, and the sunlight is AM1.5G. The sphere is far smaller than the wavelength, and a value for a range is a mean over photon energy.", "r²SCAN puts the filled d bands of Cu too high, so any transitions from them begin too low, in a true metal by some tenths of an eV.", "The lowest plasmon is taken as the first energy at which ε₁ rises through zero with an ε₂ under 2, or under 5 if that zero is sharp."], "structure": {"cell": {"a": 8.308, "b": 4.019, "c": 6.157, "beta": 100.29}, "sites": [["Mg", "4i", 0.2994, 0, 0.8416], ["Pd", "2a", 0, 0, 0], ["Pd", "4i", 0.4081, 0, 0.2947], ["Cu", "4i", 0.1283, 0, 0.4296]], "relaxed_in": "r²SCAN", "starting_structure": "a calculated one from the Alexandria database"}, "values": {"unscreened_plasma_energy_of_free_electrons_eV": 6.53, "least_unscreened_plasma_energy_over_polarisations_eV": 6.22, "polarisation_of_plasmon_and_onset": "none, as they are those of the mean ε", "lowest_plasmon_eV": null, "interband_onset_eV": null, "reflectance_percent": {"450 nm": 54, "550 nm": 59, "633 nm": 60, "650 nm": 61}, "permittivity_at_633_nm": {"ε1": -7.0, "ε2": 12}, "interband_ε2": {"0.5 eV": 63, "0.75 eV": 25, "1 eV": 12, "1.25 eV": 10, "1.5 eV": 11, "2 eV": 12, "3 eV": 8.0, "5 eV": 5.1}, "plasmonic_quality_−ε1/ε2_at_633_nm": 0.57, "colour_CIELAB": {"L*": 81, "a*": 0, "b*": 4, "C*": 4}, "sunlight_absorbed_by_an_opaque_piece_percent": 30, "daylight_through_a_10_nm_film_percent": 34, "width_of_hyperbolic_range_eV": 0.0, "absorption_of_a_small_sphere_in_water_um2_per_um3": {"400 to 700 nm": 25, "700 to 1350 nm": 5.2}, "mean_interband_ε2_from_800_to_2500_nm": 20}, "ground_state": {"method": "r²SCAN", "program": "dft", "energy_above_hull_meV_per_atom": 74, "magnetic_order": "none"}, "notes_on_the_results": {"notes": ["The free electrons' plasma energy is 6.53 eV (6.8 at 34° from a, 6.5 along b and 6.2 at 24° from c). The mean ε₁ first rises through zero at 7.31 eV, but with an ε₂ of 2.6 that is too damped to count as a plasmon. With such a loss a zero counts only if its width is under a fifth of its energy, and this one's width is more than that energy. The mean ε has no plasmon up to 24 eV.", "The mean ε₂ of the transitions between bands is already over 1 at 0.3 eV, the lowest energy that is looked at, so no onset is given.", "At 633 nm, by axis, ε is −9.9 + 11i nearly perpendicular to the bc plane, −6.6 + 12i along b and −4.6 + 13i at 8° from c. Depending on the polarisation, the reflectance runs from 55 to 67%, a contrast of 11 points by the unrounded values.", "The absorption of a small sphere of it in water has no strong, clear peak between 0.5 and 5 eV, but rises to 94 μm² per μm³ by 5 eV. The sphere's plasmon needs ε₁ near −3.5 and a small ε₂.", "From 7.08 eV to 7.57 eV, ε₁ is negative for one polarisation and positive for another. But to count as hyperbolic it has to be larger in size than ε₂ in both, and no such range is 0.05 eV wide. Within that stretch it comes nearest at 7.29 eV, where ε is −0.16 + 2.6i at 15° from c and 0.15 + 2.5i along b."]}, "run_times": {"this_property": ["r²SCAN single point with independent-particle optics (7 atoms, 588 k-points, 105 bands, k·p interpolation between the k-points): 2.1 min on 4 vCPUs (AMD EPYC)."]}}